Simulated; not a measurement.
{"formula": "Y2CoGa", "space_group": "P2_1/m", "property": "plasma frequency and Fermi velocity", "method": {"name": "r²SCAN", "program": "The DFT code and BoltzTraP2 26.3.1", "known_error": "In our tests on 28 metals, its plasma frequencies missed the measured ones by 13% in the median and were mostly too high, most of all in the magnets Fe and FeSn, at 1.7 and 2.6 times the measured."}, "notes": ["BoltzTraP2 interpolated the bands from 1157 irreducible k-points. The sums over the Fermi surface are at 300 K, without spin–orbit coupling. The plasma frequency is Drude's, unscreened. All electrons are taken to have one mean free path λ, which isn't calculated. Correlations that make electrons heavier are left out.", "These are the figures of the magnetic order that is given, and can change much with that order.", "The remaining notes are on the crystal's structure and ground state.", "r²SCAN puts the magnetic metals Cr, Fe and Co too low in energy beside many of their compounds, so one that has been made can seem unstable, most of all where that element is among its competing phases.", "r²SCAN can give a metal moments that are too large, or that the real one lacks, and can choose the wrong order."], "values": {"plasma_frequency_eV": 1.89, "rms_fermi_velocity_1e5_m_per_s": 2.06, "resistivity_times_mean_free_path_1e-16_ohm_m2": 31.2, "lowest_plasma_frequency_eV": 1.29, "highest_plasma_frequency_eV": 2.52, "resistivity_times_mean_free_path_along_best_axis_1e-16_ohm_m2": 19.0, "resistivity_times_mean_free_path_along_worst_axis_1e-16_ohm_m2": 56.0}, "structure": {"cell": {"a": 5.969, "b": 3.744, "c": 8.479, "beta": 109.87}, "sites": [["Y", "2e", 0.2008, 0.25, 0.4111], ["Y", "2e", 0.7324, 0.25, 0.9418], ["Co", "2e", 0.1241, 0.25, 0.7892], ["Ga", "2e", 0.653, 0.25, 0.2844]], "relaxed_in": "r²SCAN", "starting_structure": "a calculated one from the Alexandria database"}, "ground_state": {"method": "r²SCAN", "program": "dft", "energy_above_hull_meV_per_atom": 113, "magnetic_order": "antiferromagnetic"}, "notes_on_the_results": {"notes": ["The plasma frequency is 2.52 eV along b, 1.64 at 5° from a and 1.29 at 5° from the normal to the ab plane, with a root mean square of 1.89. On their own k-mesh, these sums have 0.72 states per eV and atom at the Fermi level.", "The resistivity times λ is 19.0 × 10⁻¹⁶ Ω m² along b, 39.0 at 3° from a and 56.0 at 3° from the normal to the ab plane, with a harmonic mean of 31.2."]}, "run_times": {"this_property": ["r²SCAN single point with band energies, 9 runs (16 atoms, 270 k-points, spin-polarised): from 68 s (bands at 68 k-points) to 2.0 min (bands at 320 k-points) on 16 vCPUs (AMD EPYC), summing to 16 min.", "BoltzTraP2, band interpolation and Boltzmann transport, 4 runs (16 atoms, 22 bands): from 5 s (68 irreducible k-points) to 12 s (1,157 irreducible k-points) on 4 vCPUs (AMD EPYC), summing to 27 s.", "Together these used 4.2 vCPU-hours."]}}